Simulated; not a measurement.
{"formula": "Au6InGa", "space_group": "P4/mmm", "property": "Bader charges", "method": {"name": "r²SCAN, with Bader's analysis of the density", "program": "our DFT code", "known_error": "In our tests on over 100 crystals, our DFT code's and VASP's mean charges of an element differed by 0.01 e in the median, and by about 0.3 e at most, in perchlorates, where our DFT code's match a calculation with all the electrons."}, "notes": ["Sites are numbered by element in the order of the structure's list, and are given only where an element's atoms differ by 0.05 e or more.", "A Bader charge is not an oxidation state: in a salt it's usually smaller, and in an alloy it also counts how the atoms share the space.", "Our own script averages the atoms' charges, and gives any maximum of the density on a bond between two like atoms of a non-metal or metalloid to those atoms.", "Electrons between the atoms, as in an electride, count as an atom's unless the density has a maximum there.", "The values leave out spin–orbit coupling."], "structure": {"cell": {"a": 4.186, "c": 8.12}, "sites": [["Au", "1a", 0, 0, 0], ["Au", "1b", 0, 0, 0.5], ["Au", "4i", 0, 0.5, 0.2578], ["In", "1c", 0.5, 0.5, 0], ["Ga", "1d", 0.5, 0.5, 0.5]], "relaxed_in": "r²SCAN", "starting_structure": "a calculated one from the Alexandria database"}, "values": {"mean_charges_e": {"Au": -0.27, "In": 0.92, "Ga": 0.69}, "charges_of_unlike_sites_e": {"Au1": -0.3, "Au2": -0.19, "Au3": -0.28}, "mean_basin_volumes_Å3": {"Au": 19.0, "In": 15.4, "Ga": 13.2}}, "ground_state": {"method": "r²SCAN", "program": "our DFT code", "energy_above_hull_meV_per_atom": 66, "magnetic_order": "none"}, "run_times": {"this_property": ["Our DFT code, r²SCAN single point with Bader charges (8 atoms, 576 k-points): 28 s on 4 vCPUs (AMD EPYC)."]}}